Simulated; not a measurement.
{"formula": "Sc3CoIn3Sn2", "space_group": "P-62m", "property": "electric field gradients and quadrupole couplings", "method": {"name": "r²SCAN", "program": "dft", "known_error": "In our tests on 74 crystals, none a known magnet or with a U, 83 quadrupole couplings lay typically 10% from the measured ones, but small ones can be far off, and in four salts with nearly degenerate d orbitals Fe's Mössbauer splittings were mostly 1.6 to 3 times too large."}, "notes": ["The gradients are for atoms at rest. Vzz is the tensor's principal value of largest size. A coupling is the size of eQVzz/h, for the isotope's tabulated quadrupole moment Q (Stone, IAEA, INDC(NDS)-0833, 2021).", "Spin–orbit coupling is left out, which can move the gradients at and beside In and Sn. In our tests it moved some heavy elements' by next to nothing, and Bi's in Bi₂Se₃ by over half.", "The gradients are those of the magnetic state, whose order, uneven filling of the orbitals or slight distortion can give a site a gradient or an asymmetry that the structure's symmetry forbids. Where it makes a site's atoms differ, the largest is given. An NQR line leaves out the hyperfine field of that order, which would split it.", "The remaining notes are on the crystal's structure and ground state.", "r²SCAN puts the magnetic metals Cr, Fe and Co too low in energy beside many of their compounds, so one that has been made can seem unstable, most of all where that element is among its competing phases."], "caution": "Some of these results are doubtful; see the notes after them.", "structure": {"cell": {"a": 7.362, "c": 4.123}, "sites": [["Sc", "3f", 0.3761, 0, 0], ["Co", "1a", 0, 0, 0], ["In", "3g", 0.7637, 0, 0.5], ["Sn", "2d", "1/3", "2/3", 0.5]], "relaxed_in": "r²SCAN", "starting_structure": "a guess, made by putting other elements into a known structure and scaling its cell"}, "values": {"sites": {"Sc": {"Vzz_1e21_V_per_m2": -0.78, "asymmetry": 0.1, "isotope": "45Sc", "quadrupole_coupling_size_MHz": 4.15, "highest_NQR_line_MHz": 0.889}, "Co": {"Vzz_1e21_V_per_m2": 4.09, "asymmetry": 0.0, "isotope": "59Co", "quadrupole_coupling_size_MHz": 41.5, "highest_NQR_line_MHz": 8.9}, "In": {"Vzz_1e21_V_per_m2": -13.1, "asymmetry": 0.13, "Vzz_axis": "along c", "isotope": "115In", "quadrupole_coupling_size_MHz": 245, "highest_NQR_line_MHz": 40.8}, "Sn": {"Vzz_1e21_V_per_m2": -11.0, "asymmetry": 0.0}}}, "ground_state": {"method": "r²SCAN", "program": "dft", "energy_above_hull_meV_per_atom": 55, "magnetic_order": "antiferromagnetic"}, "notes_on_the_results": {"notes": ["By Löwdin's projections, In's p orbital along the axis of Vzz holds 0.98 electrons, and the two across it 0.72 each on average. These counts move charge from anions to cations, so they compare only between sites with like neighbours, and to about 0.03 electron. In our tests such counts followed large changes of a gradient, but not always those of about 10%.", "At Sc, Co and Sn, a coarser mesh of k-points may change the gradient by up to a quarter, or by 0.04 × 10²¹ V/m² where it is small.", "The remaining notes are on the crystal's structure and ground state.", "Only some starts reach its moments, and DFT often gives such a metal moments that the real one lacks, so this one's may not be real."]}, "run_times": {"this_property": ["r²SCAN single point with electric field gradients, 2 runs (18 atoms, spin-polarised): 55 s (294 k-points) and 88 s (648 k-points) on 16 vCPUs (AMD EPYC).", "r²SCAN single point (18 atoms, 288 k-points, spin-polarised): 66 s on 16 vCPUs (AMD EPYC).", "Together these used 56 vCPU-minutes."]}}